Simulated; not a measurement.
{"formula": "BaRh2Ge4S6", "space_group": "Pbca", "property": "point defect", "of": {"defect": "S vacancy", "site": ["S", "8c", 0.0041, 0.5516, 0.0044]}, "method": {"name": "HSE06 supercell at one k-point, with the atoms held where r²SCAN left them after a search in PBEsol, and corrected for its size", "program": "VASP 6.6.1, with our DFT code for the band gap and the permittivities, our DFT code for the step to the valence-band top, and pydefect 0.10.1 for the correction", "known_error": "Seven anion vacancies' levels were 0.5 eV from measured ones on average. Any check of this hybrid's levels against measurement, here or in the notes, used r²SCAN's step from the supercell's highest filled level to the valence-band top. None was repeated with the hybrid's own step, which is used here. That step is calculated in our DFT code, and is taken to be the same in VASP."}, "notes": ["Charges from +2 to −2 were calculated, in a supercell of 104 atoms whose images lie 8.4 Å apart. There, at one mean-value k-point, away from Γ, VASP relaxed twelve defect structures with PBEsol, and then, with r²SCAN, the best at each charge that the defect held. A relaxation stops, often at its first step in the second functional, once it is predicted to gain under 4 meV more in the first or 8 meV in the second, and that gain is counted. One that runs out of steps may have up to 50 meV left. The size correction (after Kumagai and Oba) uses a static permittivity of 16.2 to 18.6 by axis. Of three sites it is on the one that is lowest at a charge of 0, by 0.48 and 1.81 eV in PBEsol. Its other charges were started only there, and on another site its levels may differ.", "Only the nearest neighbours are listed, so longer bonds may be left out.", "The remaining notes are on the crystal's structure and ground state.", "The gap in r²SCAN is typically 20 to 30% too narrow, by our tests."], "caution": "Some of these results are doubtful; see the notes after them.", "values": {"host_band_gap_eV": 2.06, "stable_charges": [2, 1, 0, -2], "transition_levels": [{"charges": "+2/+1", "above_valence_band_eV": 0.65, "below_conduction_band_eV": 1.41}, {"charges": "+1/0", "above_valence_band_eV": 0.7, "below_conduction_band_eV": 1.36}, {"charges": "0/-2", "above_valence_band_eV": 1.55, "below_conduction_band_eV": 0.51}]}, "structure": {"cell": {"a": 5.93, "b": 29.333, "c": 5.989}, "sites": [["Ba", "4a", 0, 0, 0], ["Rh", "8c", 0.0126, 0.2005, 0.4953], ["Ge", "8c", 0.0815, 0.6234, 0.9187], ["Ge", "8c", 0.1101, 0.6841, 0.3799], ["S", "8c", 0.0041, 0.5516, 0.0044], ["S", "8c", 0.0119, 0.1135, 0.9625], ["S", "8c", 0.1258, 0.2233, 0.8813]], "relaxed_in": "r²SCAN", "starting_structure": "a measured one from the Crystallography Open Database"}, "ground_state": {"method": "r²SCAN", "program": "our DFT code", "energy_above_hull_meV_per_atom": 13, "magnetic_order": "none"}, "notes_on_the_results": {"notes": ["VASP then ran HSE06 on five of the defect's structures and on the perfect cell, with the atoms held. Those are the states that were stable in r²SCAN or might become so, and the hybrid hasn't tested any other charge. The valence-band top is the perfect cell's highest level, moved by HSE06's own step from its k-point to the true top, and the gap of 2.1 eV is HSE06's by our DFT code. The step from the perfect cell's highest filled level to the valence-band top is 0.37 eV, by two HSE06 runs in our DFT code on r²SCAN's structures: the perfect supercell at its one k-point, and the crystal's own cell on a k-mesh. Having only one k-point shifts that level, usually downwards through the exact exchange, and counting the step from it cancels that error.", "As the Fermi level rises through the gap, the defect's charge goes from +2 to +1, then 0, then −2. (+2/+1) lies 0.65 eV above the valence-band top and 1.41 eV below the conduction-band bottom. (+1/0) lies 0.70 eV above the valence-band top and 1.36 eV below the conduction-band bottom. (0/−2) lies 1.55 eV above the valence-band top and 0.51 eV below the conduction-band bottom. It takes more than one electron at once (negative U), and there the charge −1 lies 0.21 eV higher.", "Counting from the valence-band top, the study from r²SCAN's energies, in the same gap, has (+2/+1) at 0.60 eV; (+1/0) at 0.70 eV; (0/−2) at 1.54 eV.", "At a charge of 0, its nearest Ge (at first 2.22 Å away) moves about 0.25 Å inwards. At a charge of +1, with one unpaired electron and 43% of the atoms' spin on one Ge, its nearest Ge (at first 2.22 Å away) moves about 0.05 Å outwards. At a charge of −2, one S atom nearby moves 1.5 Å, to lie between two empty sites, and then has 4 Ba at 3.01 to 3.06 Å and 2 Ge at 3.54 to 3.59 Å. At a charge of +2, its nearest Ge (at first 2.22 Å away) moves about 0.5 Å outwards.", "The charge +1 is stable by only 0.02 eV, which is within this method's error, so it may not be stable at all."]}, "run_times": {"this_property": ["Our DFT code, r²SCAN single point (52 atoms, 18 k-points): 15 s on 16 vCPUs (AMD EPYC).", "Our DFT code, HSE06 single point with band energies (52 atoms, 9 k-points, bands at 2 k-points): 5.7 min on 32 vCPUs (AMD EPYC).", "Our DFT code, r²SCAN single point with band energies (52 atoms, 25 k-points, bands at 4 k-points): 20 s on 16 vCPUs (AMD EPYC).", "Our DFT code, r²SCAN DFPT Γ-point phonons, permittivity and Born charges with their ground state (52 atoms, 25 k-points, further k-points of its own for the field's response): 12 min on 16 vCPUs (AMD EPYC).", "pydefect, finite-size charge corrections, 16 runs: 3 to 4 s each on 4 vCPUs, summing to 50 s.", "Our DFT code, HSE06 single point of the perfect supercell for the step to the valence-band top (104 atoms, 1 k-point): 79 s on 16 vCPUs (Intel Xeon).", "Our DFT code, HSE06 single point with band edges for the step to the valence-band top (52 atoms, 25 k-points): 2.9 min on 16 vCPUs (Intel Xeon).", "Its runs, timed or not, include those on the perfect crystal, and the semilocal search for the defect's structures."]}}